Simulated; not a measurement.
{"formula": "Rb2LiCoH6", "space_group": "P-3m1", "property": "orbital make-up of the electronic states", "method": {"name": "r²SCAN, with Löwdin's projections of the states", "program": "our DFT code", "known_error": "In our tests on 61 crystals, our DFT code and VASP agreed within 0.05 eV on a centre and 1 point on a share nine times in ten, but another choice of orbitals often changes a share by 10 to 60% of itself, and typically moves a centre by 0.1 eV, or by 0.3 for an early metal's d and 0.7 for a metal's p."}, "notes": ["Our DFT code projects the states on free atoms' orbitals, made orthogonal by Löwdin's method, and our own script averages over energy, so counts and shares are approximate.", "A shell's centre is the mean energy of the middle 80% of its filled states, over all its element's atoms, and its marks are the means around their 10% and 90% points. Its count includes its share of the bonds, so a formally empty shell has one too.", "Energies are from the valence-band top, and states are counted down to −12 eV, or −17 for Rb 4p. A shell may have gaps between its marks, so its centre is a mean and needn't be a level. Weight in a distant band can pull a mark far out, and the centre too.", "The shares of the highest filled and the lowest empty state are means over any states that are degenerate with them. Those within 0.3 eV can differ, since a flatter band nearby can outweigh that state.", "The rest of the states lies in shells that aren't named, such as most elements' outer s, or in no orbital, as between the atoms. Most metals' empty p shells aren't projected on, so their neighbours' counts and shares take in part of that weight.", "These states are calculated without spin–orbit coupling, which would split Rb 4p.", "The remaining notes are on the crystal's structure and ground state.", "The gap in r²SCAN is typically 20 to 30% too narrow, by our tests."], "structure": {"cell": {"a": 5.834, "c": 4.711}, "sites": [["Rb", "2d", "1/3", "2/3", 0.2555], ["Li", "1a", 0, 0, 0], ["Co", "1b", 0, 0, 0.5], ["H", "6i", 0.1261, 0.8739, 0.6907]], "relaxed_in": "r²SCAN", "starting_structure": "a calculated one, made by putting other elements into a structure from the Materials Project or the Crystallography Open Database and relaxing it with the learned potential PET-OMat"}, "values": {"filled_shells": {"Rb 4p": {"electrons_per_atom": 6.0, "centre_eV": -10.81, "lower_mark_eV": -11.0, "upper_mark_eV": -10.6}, "Co 3d": {"electrons_per_atom": 8.0, "centre_eV": -0.65, "lower_mark_eV": -2.8, "upper_mark_eV": 0.0}, "H 1s": {"electrons_per_atom": 1.4, "centre_eV": -2.51, "lower_mark_eV": -5.1, "upper_mark_eV": -1.7}}, "shares_within_0.3_eV_of_the_valence_band_top_percent": {"Co 3d": 97, "the rest": 2}, "shares_within_0.3_eV_of_the_conduction_band_bottom_percent": {"Co 3d": 37, "H 1s": 29, "the rest": 34}, "shares_of_the_highest_filled_state_percent": {"Co 3d": 98, "the rest": 2}, "shares_of_the_lowest_empty_state_percent": {"Co 3d": 39, "H 1s": 25, "the rest": 36}}, "ground_state": {"method": "r²SCAN", "program": "our DFT code", "energy_above_hull_meV_per_atom": 0, "magnetic_order": "none"}, "notes_on_the_results": {"notes": ["The highest energy at which Rb 4p holds most of the states is −10.57 eV, and the next band begins 4.60 eV above that."]}, "run_times": {"this_property": ["Our DFT code, r²SCAN single point with density of states (10 atoms, 150 k-points, 1,452-point k-mesh for the density of states): 11 s on 16 vCPUs (Intel Xeon)."]}}